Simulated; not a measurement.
{"formula": "HI2", "space_group": "C2/m", "property": "plasma frequency and Fermi velocity", "method": {"name": "r²SCAN+rVV10", "program": "The DFT code and BoltzTraP2 26.3.1", "known_error": "In our tests on 28 metals, its plasma frequencies missed the measured ones by 13% in the median and were mostly too high, most of all in the magnets Fe and FeSn, at 1.7 and 2.6 times the measured."}, "caution": "Some of these results are doubtful; see the notes after them.", "values": {"plasma_frequency_eV": null, "rms_fermi_velocity_1e5_m_per_s": null, "resistivity_times_mean_free_path_1e-16_ohm_m2": null}, "structure": {"cell": {"a": 5.594, "b": 11.396, "c": 6.897, "beta": 92.94}, "sites": [["H", "4i", 0.0495, 0, 1.0382], ["I", "4g", 0, 0.2873, 0], ["I", "4i", 0.2465, 0, 0.445]], "relaxed_in": "r²SCAN+rVV10", "starting_structure": "a calculated one from the Alexandria database"}, "ground_state": {"method": "r²SCAN+rVV10", "program": "dft", "energy_above_hull_meV_per_atom": 83, "magnetic_order": "none"}, "notes_on_the_results": {"notes": ["The sums over the Fermi surface are at 300 K, without spin–orbit coupling. The plasma frequency is Drude's, unscreened. All electrons are taken to have one mean free path λ, which isn't calculated. Correlations that make electrons heavier are left out. The figures below failed a check, so they are only a guide, and aren't given as values.", "The plasma frequency is 2.26 eV along a, 0.13 normal to the ab plane and 0.10 along b, with a root mean square of 1.31. The root-mean-square velocity is 5.83 × 10⁵ m/s. On their own k-mesh, these sums have 0.070 states per eV and atom at the Fermi level.", "The resistivity times λ is 67.6 × 10⁻¹⁶ Ω m² along a, 6700 normal to the ab plane and 15000 along b, with a harmonic mean of 200. A product of over 999 isn't given as a value, since it is only rough, and the k-mesh's noise can make it far too low.", "These figures aren't settled: between the two densest k-meshes that were used, the lowest, the middle and the highest plasma frequency differ by 0.25, 0.03 and 0.35 eV, and their root mean square by 14%.", "These figures fail our check of the slopes at some points, where the interpolated ones are about 32% too shallow.", "The remaining notes are on the crystal's structure and ground state.", "The crystal's relaxation moved far from the starting structure.", "The ground state's bands, in r²SCAN+rVV10, touch or overlap only slightly, and that functional can close a real gap."]}, "run_times": {"this_property": ["r²SCAN+rVV10 single point with band energies, 17 runs (6 atoms, 108 k-points): from 6 s (bands at 114 k-points) to 56 s (bands at 2,696 k-points) on 16 vCPUs, summing to 7.1 min.", "BoltzTraP2, band interpolation and Boltzmann transport, 4 runs (6 atoms, 4 bands): from 3 s (114 irreducible k-points) to 20 s (2,008 irreducible k-points) on 4 vCPUs (Intel Xeon), summing to 31 s.", "BoltzTraP2, band interpolation and Boltzmann transport, 2 runs (6 atoms, 4 bands): 66 s (5,392 irreducible k-points) and 8.5 min (15,065 irreducible k-points) on 32 vCPUs (AMD EPYC).", "Together these used 7.0 vCPU-hours."]}}